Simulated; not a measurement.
{"formula": "Pt2Te3", "space_group": "R-3m", "property": "lattice thermal conductivity", "of": {"temperature_K": 600}, "method": {"name": "the phonons' Boltzmann equation with three-phonon, four-phonon and isotope scattering but none by electrons, and wave-like tunnelling between branches, on forces from r²SCAN+rVV10", "program": "The DFT code, phono3py 4.13 and FourPhonon 1.3, with our own scripts for the force constants", "known_error": "In our test on six metals, against the lattice's part in published calculations that have the electrons' scattering, three came within 15% and three were about 2 to 4 times too high, and four carbides and nitrides that we checked for their high values were 4 to 9 times too high."}, "notes": ["The conductivity is a mean over directions, for the perfect lattice as it is at 0 K, whether or not that survives to this temperature.", "The force constants were fitted to the forces in 96 randomly displaced supercells, without the long-range forces of Born charges, which need a gap.", "The strongest bonds set the cubic forces' share, which says little of a loosely held atom.", "The carriers' medians are weighted by the heat that each mode carries, and that of the free path needn't be the product of the other two. These medians follow whichever modes still carry the heat, so more scattering can raise them.", "Branches are counted from the lowest at each wavevector.", "The phonons' mesh has 1,089 wavevectors, and a listed mode's share of the heat is that of all its equivalent wavevectors together. The modes nearest Γ also stand for the longer waves that the mesh misses, so their shares, and those of the lowest frequencies, depend on the mesh.", "Tunnelling between branches is in the conductivity, and is left out of the shares of the heat and of the medians.", "The grains' walls are taken to scatter every phonon.", "An element's sites are numbered in the order in which the structure lists them.", "The heat capacity and the diffusivity too are the vibrations' alone.", "The supercells' electrons are smeared by 0.2 eV, which weakens any anomaly that comes from the Fermi surface.", "Wavevectors q are in the reciprocal axes of the conventional cell.", "The values leave out spin–orbit coupling."], "caution": "Some of these results are doubtful; see the notes after them.", "values": {"conductivity_W_per_m_K": 4.8, "conductivity_by_axis_W_per_m_K": null, "isotopically_pure_conductivity_W_per_m_K": 4.9, "conductivity_in_100_nm_grains_W_per_m_K": 3.7, "frequency_below_which_heat_is_carried_in_100_nm_grains_cm-1": {"50%": 58, "90%": 94}, "percent_of_heat_by_the_lowest_three_branches_in_100_nm_grains": 35, "lattice_thermal_diffusivity_mm2_per_s": 2.8, "isochoric_heat_capacity_MJ_per_m3_K": 1.71, "heat_carriers": {"median_free_path_nm": 22, "median_speed_km_per_s": 1.7, "median_lifetime_ps": 11, "percent_of_heat_capacity_that_carries_half_the_heat": 5.8}, "frequency_below_which_heat_is_carried_cm-1": {"50%": 55, "90%": 91}, "percent_of_heat_by_frequency_cm-1": {"0 to 20": 9, "20 to 40": 22, "40 to 60": 27, "60 to 80": 24, "80 to 100": 12, "100 to 120": 3, "over 120": 3}, "percent_of_heat_by_branch": {"1": 13, "2": 15, "3": 11, "4": 8, "5": 12, "6": 12, "7 to 30": 31}, "modes_that_carry_the_most_heat": [{"branch": 6, "at": "q = (1/11, 0, 0)", "equivalent_wavevectors": 6, "frequency_cm-1": 35, "speed_km_per_s": 3.1, "lifetime_ps": 29, "percent_of_heat": 1.3}, {"branch": 6, "at": "q = (0, 1/11, 1/3)", "equivalent_wavevectors": 6, "frequency_cm-1": 34, "speed_km_per_s": 2.7, "lifetime_ps": 32, "percent_of_heat": 1.0}, {"branch": 2, "at": "q = (1/11, 0, 1/3)", "equivalent_wavevectors": 6, "frequency_cm-1": 17, "speed_km_per_s": 2.1, "lifetime_ps": 52, "percent_of_heat": 1.0}, {"branch": 2, "at": "q = (1/11, 0, 2/3)", "equivalent_wavevectors": 6, "frequency_cm-1": 17, "speed_km_per_s": 1.9, "lifetime_ps": 73, "percent_of_heat": 1.0}, {"branch": 5, "at": "q = (0, 1/11, 1)", "equivalent_wavevectors": 6, "frequency_cm-1": 34, "speed_km_per_s": 2.9, "lifetime_ps": 34, "percent_of_heat": 0.9}, {"branch": 2, "at": "q = (1/11, 0, 1)", "equivalent_wavevectors": 6, "frequency_cm-1": 17, "speed_km_per_s": 1.7, "lifetime_ps": 94, "percent_of_heat": 0.8}, {"branch": 2, "at": "q = (1/11, 0, 0)", "equivalent_wavevectors": 6, "frequency_cm-1": 19, "speed_km_per_s": 2.1, "lifetime_ps": 33, "percent_of_heat": 0.8}, {"branch": 5, "at": "q = (0, 1/11, 2/3)", "equivalent_wavevectors": 6, "frequency_cm-1": 33, "speed_km_per_s": 2.7, "lifetime_ps": 28, "percent_of_heat": 0.7}], "heat_capacity_weighted_anharmonic_linewidth_percent_of_frequency": 1.3, "cubic_forces_at_classical_thermal_displacements_percent_of_harmonic": 25, "four_phonon_percent_of_heat_carrying_phonons_scattering": 12, "tunnelling_percent_of_conductivity": 3}, "structure": {"cell": {"a": 4.012, "c": 51.682}, "sites": [["Pt", "6c", 0, 0, 0.0514], ["Pt", "6c", 0, 0, 0.1526], ["Te", "6c", 0, 0, 0.255], ["Te", "6c", 0, 0, 0.3585], ["Te", "6c", 0, 0, 0.4626]], "relaxed_in": "r²SCAN+rVV10", "starting_structure": "a calculated one from the Materials Project"}, "ground_state": {"method": "r²SCAN+rVV10", "program": "dft", "energy_above_hull_meV_per_atom": 0, "magnetic_order": "none"}, "notes_on_the_results": {"notes": ["Its phonons live so long that scattering by electrons, which is left out, may well dominate. So the conductivity may be several times too high, and fall too fast with temperature.", "The values by direction aren't settled, since the mesh of phonons is too coarse for them.", "In r²SCAN+rVV10 the crystal has no gap, or one of under 0.1 eV. Heat that electrons carry, which is most of a good metal's, is left out, and so is their scattering of phonons. In our test, InAs, InSb and black phosphorus, whose calculated gaps are under 0.1 eV, came within 13% of their measured conductivities. Cu, TiC and θ-TaN came within 15% of the lattice's part in published calculations that have that scattering, but W was 4 times as high. Al was about 2 to 3.5 times as high as published even without it. TiN, HfN, TaC and NbC, which were checked for their high values, were 4 to 9 times as high as published lattice parts.", "The conductivity would be 21% higher without four-phonon scattering, and 11% lower in the relaxation-time approximation.", "Our own correction for the longest sound waves, which phono3py's mesh samples poorly, gives 4% of the conductivity.", "Tunnelling isn't calculated again for the mean values without four-phonon scattering, with one isotope of each element and in grains, but is held at 0.12 W/(m K).", "By the fitted force constants, the lowest optical mode at Γ is 26 cm⁻¹, moving the atoms mostly perpendicular to c, with 54% of its kinetic energy on Pt (35% on Pt2 and 19% on Pt1) and 46% on Te (23% on Te3 and 12% on Te2); and the lowest mode of the waves that double the cell, at q = (0, 0, 3/2), is 16 cm⁻¹, moving the atoms mostly perpendicular to c, with 58% of its kinetic energy on Pt (49% on Pt2) and 42% on Te (32% on Te3). Under 40 cm⁻¹ the fit can be off by tens of cm⁻¹, and can hide a weak instability.", "A separate calculation of its harmonic spectrum, by frozen waves, found no imaginary mode at its own wavevectors.", "The remaining notes are on the crystal's structure and ground state.", "The crystal's relaxation began in space group C2/m with 10 atoms in the primitive cell, and ended within 0.03 Å of the higher symmetry of space group R-3m."]}, "run_times": {"this_property": ["Drawing of randomly displaced supercells: 1 s on 4 vCPUs (AMD EPYC).", "r²SCAN+rVV10 single point, 100 runs: from 21 s (40 atoms, 18 k-points) to 74 s (50 atoms, 24 k-points) on 16 vCPUs, summing to 70 min.", "phono3py and FourPhonon, phonon Boltzmann transport with three-phonon scattering and randomly sampled four-phonon processes, after a fit of force constants to given forces (10 atoms, 1,089 three-phonon q-points): 5.2 min on 16 vCPUs (AMD EPYC).", "Together these used 20 vCPU-hours."]}}